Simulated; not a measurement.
{"formula": "NiAl2S4", "space_group": "Imma", "property": "band gap", "method": {"name": "HSE06, without phonons or spin–orbit coupling", "program": "dft", "known_error": "In our tests on 44 magnetic insulators of 3d metals, HSE06 missed the measured gap, mostly an edge of absorption, by 0.7 eV on average, and was usually too wide."}, "notes": ["Whether the gap is direct is judged in the zone of the magnetic cell, which is twice as large as the crystal's primitive cell and folds its bands.", "HSE06 can open a false gap in a magnetic chalcogenide, pnictide or intermetallic compound of V, Cr, Fe, Co or Ni that is really a metal, or make a real gap far too wide: in one of our tests three times the measured one.", "The remaining notes are on the crystal's structure and ground state.", "r²SCAN can choose the wrong magnetic order, or give one to a crystal that really has none."], "caution": "The crystal's structure or ground state is in some doubt; see the notes after the results.", "values": {"band_gap_eV": 1.83, "gap_type": "direct", "least_direct_gap_eV": 1.83}, "structure": {"cell": {"a": 6.957, "b": 7.23, "c": 9.727}, "sites": [["Ni", "4e", 0, 0.25, 0.6376], ["Al", "4a", 0, 0, 0], ["Al", "4c", 0.25, 0.25, 0.25], ["S", "8h", 0, 0.0236, 0.2467], ["S", "8i", 0.2345, 0.25, 0.0027]], "relaxed_in": "r²SCAN", "starting_structure": "a guess, made by putting other elements into another crystal's structure, and relaxing or resizing it with learned potentials"}, "ground_state": {"method": "r²SCAN", "program": "dft", "energy_above_hull_meV_per_atom": 28, "band_gap_eV": 0.34, "magnetic_order": "antiferromagnetic", "kind_of_order_is_decided_in_this_method": false}, "notes_on_the_results": {"notes": ["The remaining notes are on the crystal's structure and ground state.", "The crystal's relaxation began in space group Fd-3m with 14 atoms in the primitive cell, and didn't keep that symmetry.", "The magnetic order is undecided, since the states that were compared may fill their orbitals differently."]}, "run_times": {"this_property": ["HSE06 single point with band energies (28 atoms, 3×3×3 k-mesh, bands at 8 k-points, spin-polarised): 2.4 min on 16 vCPUs (Intel Xeon)."]}}